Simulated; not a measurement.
{"formula": "Si3N4", "space_group": "P31c", "property": "point defect", "of": {"defect": "K on Si's site", "site": ["Si", "6c", 0.082, 0.5125, 0]}, "method": {"name": "r²SCAN supercell at one k-point, searched from several starting structures in PBEsol, corrected for its size, and set against HSE06's band edges, with the energies of the states that are stable or nearly so from a larger supercell of 168 atoms", "program": "VASP 6.6.1, with our DFT code for the band edges and the permittivity, and pydefect 0.10.1 for the correction", "known_error": "This sort of defect wasn't checked systematically, but donors' levels deeper than 0.1 eV were 0.4 eV from measured ones on average, and anion vacancies' 0.6 eV; formation energies were 0.5 eV off for Schottky and Frenkel pairs, nearly all in halides, and a like calculation of neutral oxygen vacancies was 0.8 eV off; those tests had no larger supercell."}, "notes": ["The remaining notes are on the crystal's structure and ground state.", "The gap in r²SCAN is typically 20 to 30% too narrow, by our tests."], "caution": "Some of these results are doubtful; see the notes after them.", "values": {"host_band_gap_eV": 6.13, "stable_charges": [0, -1, -2, -3], "further_charges_may_be_stable": true, "transition_levels": [{"charges": "0/-1", "above_valence_band_eV": 1.37, "below_conduction_band_eV": 4.76}, {"charges": "-1/-2", "above_valence_band_eV": 3.13, "below_conduction_band_eV": 3.0}, {"charges": "-2/-3", "above_valence_band_eV": 3.49, "below_conduction_band_eV": 2.64}], "formation_energy_with_fermi_level_at_valence_band_top_eV": {"0": 7.65, "-1": 9.02, "-2": 12.15, "-3": 15.64}, "formation_energy_with_fermi_level_in_mid_gap_eV": 5.95, "growth_for_these_energies": {"favours_the_defect": "most", "chemical_potentials_from_elements_at_0_K_eV": {"K": -0.49, "Si": -1.61}, "in_equilibrium_with": ["N₂ gas at 1000 K and 1 bar", "solid KSi₂N₃ (structure by analogy)"]}, "unpaired_electrons": {"0": 1, "-1": 0, "-2": 1, "-3": 0}, "capture_of_a_carrier": {"charge_before": -2, "captures": "hole", "zero_phonon_line_eV": 3.13, "relaxation_energy_eV": 1.97, "mean_phonon_energy_meV": 25, "huang_rhys_factor": 77.6, "classical_barrier_to_nonradiative_capture_eV": 0.17, "emission_peak_if_radiative_eV": 1.16, "emission_width_at_300_K_eV": 0.78}}, "structure": {"cell": {"a": 7.752, "c": 5.62}, "sites": [["Si", "6c", 0.082, 0.5125, 0], ["Si", "6c", 0.0863, 0.8329, 0.2921], ["N", "2a", 0, 0, 0.2927], ["N", "2b", "1/3", "2/3", 0.9444], ["N", "6c", 0.0034, 0.6852, 0.0386], ["N", "6c", 0.0455, 0.3902, 0.2727]], "relaxed_in": "r²SCAN", "starting_structure": "a calculated one from the Materials Project"}, "ground_state": {"method": "r²SCAN", "program": "our DFT code", "energy_above_hull_meV_per_atom": 0, "magnetic_order": "none"}, "notes_on_the_results": {"notes": ["Charges from +1 to −3 were calculated, in a supercell of 84 atoms whose images lie 9.6 Å apart. There, at one mean-value k-point, away from Γ, VASP relaxed 89 defect structures with PBEsol, and then, with r²SCAN, the best at each charge that the defect held. A relaxation stops, often at its first step in the second functional, once it is predicted to gain under 4 meV more in the first or 8 meV in the second, and that gain is counted. One that runs out of steps may have up to 50 meV left. The size correction (after Kumagai and Oba) uses a static permittivity of 7.6 to 7.8 by axis. Each of two sites of Si had its own search through the charges. The numbers here are for the site Si1, on which the defect costs least in r²SCAN, to within 0.05 eV, at a charge of 0.", "Aligned by the mean electrostatic potential, HSE06's valence-band top lies 0.70 eV below r²SCAN's, and its conduction-band bottom 0.10 eV above r²SCAN's, whose gap is 5.33 eV with the supercell's settings. Unless it is said below, a deep level stays put while those edges move, so its depth changes by that edge's shift.", "With r²SCAN, VASP also relaxed the states that are stable or nearly so in a larger supercell, of 168 atoms whose images lie 13.4 Å apart, and corrected them likewise. That changed their energies by −0.11 eV at +1, −0.04 eV at 0, −0.04 eV at −1, −0.08 eV at −2 and −0.19 eV at −3. The results include those changes, while the structures, the relaxation that follows a capture and any other state's energy are the first cell's. Counting from the valence-band top, the first cell alone gave (+1/0) at 0.47 eV; (0/−1) at 1.37 eV; (−1/−2) at 3.17 eV; (−2/−3) at 3.60 eV. Not all of that is settled. A still larger cell might move (−2/−3) by up to as much again, either way.", "At a charge of −3, it has 8 N at 2.52 to 3.04 Å and 4 Si at 3.00 to 3.05 Å, where Si had 4 N at 1.74 Å and 3 Si at 2.95 to 3.10 Å (of which 1 N is now 4.26 Å away), and lies 2.4 Å off the site. At a charge of −2, with one unpaired electron and 73% of the atoms' spin on one N, it has 7 N at 2.53 to 2.96 Å and 3 Si at 3.00 Å, where Si had 4 N at 1.74 Å and 3 Si at 2.95 to 3.10 Å (of which 1 N is now 4.24 Å away), and lies 2.3 Å off the site. At a charge of −1, it has 7 N at 2.52 to 2.93 Å and 3 Si at 3.01 Å, where Si had 4 N at 1.74 Å and 3 Si at 2.95 to 3.10 Å (of which 1 N is now 4.91 Å away), and lies 2.3 Å off the site, and one N atom has moved 0.9 Å away from the defect's site, and two N have formed a bond of 1.51 Å. At a charge of 0, with one unpaired electron and 69% of the atoms' spin on two N, it has 8 N at 2.51 to 3.00 Å and 4 Si at 3.01 to 3.05 Å, where Si had 4 N at 1.74 Å and 3 Si at 2.95 to 3.10 Å (of which 1 N is now 4.98 Å away), and lies 2.4 Å off the site, and one N atom has moved 0.9 Å away from the defect's site, and two N have formed a bond of 1.51 Å. At a charge of +1, with two unpaired electrons and 72% of the atoms' spin on two N, it has 10 N at 2.54 to 3.07 Å and 4 Si at 2.85 to 3.02 Å, where Si had 4 N at 1.74 Å and 2 Si at 2.95 to 3.02 Å (of which 2 N are now 3.50 to 4.64 Å away), and lies 2.9 Å off the site, and one N atom has moved 1.0 Å away from the defect's site, and two N have formed a bond of 1.50 Å.", "At a charge of −2 the defect can capture a hole from the valence-band top, which frees 3.13 eV. The atoms then move, by 4.1 amu^½ Å in mass-weighted distance, and give 1.97 eV to phonons, so the emission peaks at 1.16 eV. Of that relaxation, 0.23 eV is the correction for the cell's size, mostly for the ions' polarisation beyond it. The motion and its forces are only those within the cell. By the forces that set off that motion, the phonons' mean energy is 25 meV, and so the Huang–Rhys factor is 78. That makes the band 0.53 eV wide at half its height in the cold, and 0.78 eV at 300 K. The two states' parabolas cross 0.17 eV up, which is the classical barrier to capture without light. Any error in HSE06's gap passes into these energies. Stiff modes rule the phonons' mean energy, so the Huang–Rhys factor is a lower bound. The hole is taken from its band's edge, though by this method it first traps itself in this crystal, by perhaps 0.29 eV, which would lower the zero-phonon line by as much. In our tests in GaN, this method's emission peaks were 0.15 to 0.9 eV too low.", "The levels on the other site are only for information, and are from r²SCAN's energies in the first supercell, counted from HSE06's valence-band top. On Si2 it costs 1.02 eV more in mid-gap, and has (+3/0) at 1.12 eV; (0/−1) at 1.68 eV; (−1/−2) at 2.25 eV; (−2/−3) at 3.00 eV.", "At a charge of +1, but for the move of the valence-band top to HSE06's, holes are bound hardly more deeply than in the perfect crystal, if at all, and may lie on the host. So that charge isn't counted. Whether a charge more positive than 0 is stable isn't known, since that turns on an energy that this method can't give.", "These numbers aren't settled, and are only for information. With the Fermi level at the valence-band top, the formation energy came out at 7.11 eV at a charge of +1. Counted from the valence-band top, the runs put the level (+1/0) at 0.54 eV.", "N₂ is taken as no richer than at 1000 K and 1 bar, and all else is at 0 K. With the Fermi level less than 0.92 eV below the conduction-band bottom its energy is below zero, so it would form until it had pushed the Fermi level back. The supercell's shape and volume were held, and the strain around this K reaches its images, so the formation energies may be too high or too low.", "The size correction reaches 3.1 eV in the first supercell, so the energy at a charge of −3 is less sure. Each charge's spin was chosen at a k-point that splits degenerate levels, and in PBEsol unless another came close there, so a higher one may be the true one. At a charge of −3, −2, −1, 0 and +1 it has moved so far that it is really an interstitial beside a vacancy. This K has no valence electron left to give once the defect's charge is −3, so at −1 the further holes are on the host's atoms. Only the nearest neighbours are listed, so longer bonds may be left out. An element's sites are numbered in the order in which the structure lists them. HSE06 often makes so wide a gap too narrow, by a few tenths of an eV or, in the widest, by over 2 eV, so levels may lie further from one edge or both than is given, and one just inside the true gap may be missed. The edges' error also passes into the formation energies of charged states, and of those with a shallow or localised carrier.", "Another form of this crystal is 3 meV per atom lower, so this one may be unstable to a distortion that this supercell can't hold.", "This defect has no settled list of stable charges in HSE06 or DD-RSH-CAM, so the functionals aren't compared on those, or on whether it has donor or acceptor levels. Of the levels that can be compared, (0/−1) differs most: r²SCAN, HSE06 and DD-RSH-CAM put it 22%, 20% and 28% of the way up their gaps, and differ by 8% of the gap. Levels that aren't settled in HSE06 or DD-RSH-CAM are left out of this comparison, and the functionals may differ more on those. These results aren't independent: each hybrid starts from r²SCAN's structures and spins and tries no other charge, and r²SCAN takes HSE06's band edges.", "Across a series of dopants on Si's site in this crystal, r²SCAN, HSE06 and DD-RSH-CAM mostly agree on the trend of the levels that all three give as values. Among 11 dopants, 38 pairs of those levels have the same charges and lie at least 5% of the gap apart in some functional, and all three put 37 of these pairs in the same order. That leaves out any level that one of them doesn't settle, on which they may agree less. On whether a dopant can turn positive, negative, both or neither anywhere in the gap, they agree for 6 of the 7 whose stable charges all three give."]}, "run_times": {"this_property": ["Our DFT code, r²SCAN single point (28 atoms, 36 k-points): 8 s on 4 vCPUs (AMD EPYC).", "Our DFT code, HSE06 single point with band energies (28 atoms, 24 k-points, bands at 1 k-point): 51 s on 16 vCPUs (AMD EPYC).", "Our DFT code, r²SCAN single point with band energies (28 atoms, 80 k-points, bands at 4 k-points): 10 s on 4 vCPUs (AMD EPYC).", "Our DFT code, r²SCAN DFPT Γ-point phonons, permittivity and Born charges with their ground state (28 atoms, 36 k-points, further k-points of its own for the field's response): 52 s on 16 vCPUs (AMD EPYC).", "pydefect, finite-size charge corrections, 101 runs: 2 to 3 s each on 4 vCPUs (AMD EPYC), summing to 3.8 min.", "Its runs, timed or not, include those on the perfect crystal, and any on an element, but not those behind its hull of competing phases."]}}